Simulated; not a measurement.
{"formula": "Pb2MoO5", "space_group": "C2/m", "property": "orbital make-up of the electronic states", "method": {"name": "r²SCAN, with Löwdin's projections of the states", "program": "our DFT code", "known_error": "In our tests on 61 crystals, our DFT code and VASP agreed within 0.05 eV on a centre and 1 point on a share nine times in ten, but another choice of orbitals often changes a share by 10 to 60% of itself, and typically moves a centre by 0.1 eV, or by 0.3 for an early metal's d and 0.7 for a metal's p."}, "notes": ["Our DFT code projects the states on free atoms' orbitals, made orthogonal by Löwdin's method, and our own script averages over energy, so counts and shares are approximate.", "A shell's centre is the mean energy of the middle 80% of its filled states, over all its element's atoms, and its marks are the means around their 10% and 90% points. Its count includes its share of the bonds, so a formally empty shell has one too.", "What a shell has below the lowest energy that is counted, as in the 2s bands of N, O and F, is left out, so its count can be short.", "Energies are from the valence-band top, and states are counted down to −12 eV, or −17 for Pb 6s. A shell may have gaps between its marks, so its centre is a mean and needn't be a level. Weight in a distant band can pull a mark far out, and the centre too.", "The shares of the highest filled and the lowest empty state are means over any states that are degenerate with them. Those within 0.3 eV can differ, since a flatter band nearby can outweigh that state.", "The rest of the states lies in shells that aren't named, such as most elements' outer s, or in no orbital, as between the atoms. Most metals' empty p shells aren't projected on, so their neighbours' counts and shares take in part of that weight.", "These states are calculated without spin–orbit coupling, which would split Pb 6p.", "The remaining notes are on the crystal's structure and ground state.", "In a wide-gap oxide of Ti, V, Nb, Ta, Mo or W, the gap in r²SCAN is typically 0 to 15% below the measured edge of absorption, by our tests."], "structure": {"cell": {"a": 14.26, "b": 5.818, "c": 7.358, "beta": 113.52}, "sites": [["Pb", "4i", 0.0122, 0, 0.2545], ["Pb", "4i", 0.364, 0, 0.8868], ["Mo", "4i", 0.3312, 0, 0.3395], ["O", "4g", 0, 0.247, 0], ["O", "4i", 0.2008, 0, 0.3031], ["O", "4i", 0.4102, 0, 0.599], ["O", "8j", 0.1449, 0.2578, 0.7795]], "relaxed_in": "r²SCAN", "starting_structure": "a measured one from the Crystallography Open Database"}, "values": {"filled_shells": {"Pb 6s": {"electrons_per_atom": 1.8, "centre_eV": -5.35, "lower_mark_eV": -7.2, "upper_mark_eV": -0.5}, "Pb 6p": {"electrons_per_atom": 0.9, "centre_eV": -2.73, "lower_mark_eV": -5.0, "upper_mark_eV": -0.5}, "Mo 4d": {"electrons_per_atom": 3.5, "centre_eV": -4.39, "lower_mark_eV": -5.3, "upper_mark_eV": -3.3}, "O 2p": {"electrons_per_atom": 4.8, "centre_eV": -2.63, "lower_mark_eV": -5.1, "upper_mark_eV": -1.0}}, "shares_within_0.3_eV_of_the_valence_band_top_percent": {"O 2p": 62, "Pb 6s": 25, "Pb 6p": 10, "Mo 4d": 1, "the rest": 2}, "shares_within_0.3_eV_of_the_conduction_band_bottom_percent": {"Mo 4d": 44, "Pb 6p": 27, "O 2p": 21, "the rest": 8}, "shares_of_the_highest_filled_state_percent": {"O 2p": 60, "Pb 6s": 28, "Pb 6p": 9, "Mo 4d": 1, "the rest": 2}, "shares_of_the_lowest_empty_state_percent": {"Pb 6p": 41, "Mo 4d": 34, "O 2p": 13, "the rest": 12}}, "ground_state": {"method": "r²SCAN", "program": "our DFT code", "energy_above_hull_meV_per_atom": 0, "magnetic_order": "none"}, "run_times": {"this_property": ["Our DFT code, r²SCAN single point with density of states (16 atoms, 100 k-points, 1,089-point k-mesh for the density of states): 41 s on 16 vCPUs (AMD EPYC)."]}}